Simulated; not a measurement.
{"material": "amorphous SiO₂/largely crystalline HfO₂ with an oxide layer of 50% Sc and 50% Ta, at 10.9×10¹⁴ cations/cm²", "family": "thinner and thicker dipole layers between amorphous silica and largely crystalline hafnia", "design": {"dopant": "Ta", "codopant": "Sc", "share": 50, "cations": 12}, "added_cations_1e14_per_cm2": {"Sc": 5.44, "Ta": 5.44}, "method": "Learned potentials made this structure. NEP89 quenched the two films, and PET-MAD relaxed them, and then, with every mass set to 25 u, melted the middle of the stack at 5000 K, held it at 3200 K for 4.5 ps, cooled it to 1400 K in 9 ps and then to 100 K, and relaxed it. r²SCAN at 500 eV (PAW, Γ point, dipole correction) then relaxed it for up to 12 steps, towards 0.12 eV/Å. Atoms tagged 0 stayed where the potentials put them, and those tagged 2 moved as one body. The undoped stacks' and crystalline oxides' values were calculated beforehand in the DFT code, with the same PAW files. A threshold shift is the vacuum step of a blank, which is the same stack with a layer of HfO₂, less this stack's. The blank's layer has as many cations as this one. What HSE06 adds to the blank is taken from a blank with eight. No cell was tested for whether bonds still join the silica to the hafnia.", "check_against_measurements": "At this dose the method failed its check. With La, Al and Y, mean shifts from the blank were 0.37 V off, where predicting no shift gives 0.29, though the three came out in the measured order. From the stack with no layer, which wasn't the check's zero, they were 0.20 V off. The measured values were interpolated or scaled from other doses, and the other elements and quantities are unchecked at this one. Measured with Sc alone, in other stacks: −0.05 V for a whole film of its oxide, with fixed charge taken out (Adachi et al., ECS Transactions 11(4), 157, 2007). Measured with Ta alone, in other stacks: about +0.1 V from a cap of unknown dose (Sato et al., VLSI Symposium 2008).", "limits": "There is no silicon channel, gate metal or fixed charge, and the layer was put at the interface by hand. The potentials have no explicit long-range electrostatics. PET-MAD's energies favour large dipoles more than r²SCAN's do, so it probably exaggerates differences between layers. The slab's free faces can set its gap. The melt's height is fixed by an assumed volume for each oxide, which the added thickness mostly repeats.", "note": "This is one small glass. Its step scatters from glass to glass by 0.6 to 1.2 V, depending on the layer, so only the mean of many is a prediction. A state's shares are as the DFT code divides it among the atoms, and another division would give other shares.", "zero_of_the_shifts": "The blank only adds HfO₂ to HfO₂, which should shift nothing, yet its vacuum step lies 0.41 ± 0.05 V from that of the stack with no layer, for an unknown cause. So the zero of these shifts is unsure by about that much, and those from the blank were mostly more negative than the measured ones. This layer's mean shift is negative from the blank and positive from the stack with no layer, so the calculation doesn't show which way it moves a threshold.", "threshold_shift_of_all_cells_V": {"mean": -0.111, "standard_error": 0.075, "cells": 128, "mean_from_the_stack_with_no_layer": 0.299}, "r2SCAN": {"vacuum_step_hafnia_less_silica_eV": -0.871, "slab_gap_eV": 3.931, "highest_filled_state_shares": {"Si": 0.0, "O": 0.95, "Hf": 0.05, "Sc": 0.0, "Ta": 0.0}, "lowest_empty_state_shares": {"Si": 0.01, "O": 0.33, "Hf": 0.05, "Sc": 0.08, "Ta": 0.53}, "threshold_shift_V": -0.972, "largest_force_left_eV_per_angstrom": 0.119, "dopants": {"Sc": {"effective_coordination_number": 5.04, "oxygen_bond_angstrom": 2.091, "share_of_its_oxygens_on_Si": 0.08, "share_of_its_oxygens_on_Hf": 0.64}, "Ta": {"effective_coordination_number": 5.23, "oxygen_bond_angstrom": 1.952, "share_of_its_oxygens_on_Si": 0.35, "share_of_its_oxygens_on_Hf": 0.19}}, "Si_O_Si_bridges": 42, "oxygens_on_one_Si": 12, "O_O_bonds": 0}, "structure_from_the_learned_potentials": {"cell_angstrom": [10.5, 10.5, 31.0], "elements": "Si O O O O Si O Si O O O O O O O O Si O O O O Si Si O Si Si Si Si O O O O O O O O O Si O O O Si Si O O O Si O Si Si Si Si O O Si O O O O O O O Si Si O O Si Si O Si O O Hf O O O Hf O O Hf O Hf Hf Hf O O O Hf Hf Hf O O O O O O O O O O O Hf O Hf Hf O O O Hf Hf O Hf O Hf O O O O O Hf Hf O O O O O Hf O O O O Hf Hf O Hf O O O O O O O Hf Hf Sc Ta Ta O O Sc Ta O O O Ta O Sc O Sc O Sc O O O O O Ta O O O O O O O Sc O O O O Ta", "tags": "111110011001101000000000011101110111111111001001100110110110101100000001212111111121211212121212122122221121111111212222212221112212211122221222111111111111111111111111111111111111", "positions_angstrom": [[2.763, 0.512, 11.279], [7.582, 5.667, 11.689], [10.241, 0.738, 17.495], [2.627, 10.429, 12.793], [4.114, 10.495, 10.613], [8.188, 0.898, 7.012], [1.486, 5.811, 5.363], [6.424, 2.967, 13.02], [0.484, 8.346, 11.377], [5.612, 6.841, 7.36], [10.018, 4.666, 8.623], [8.492, 3.594, 10.202], [8.748, 6.287, 15.111], [2.063, 1.444, 7.983], [8.701, 9.001, 10.574], [3.98, 1.221, 6.035], [5.26, 0.381, 6.606], [0.76, 6.857, 7.679], [5.217, 0.581, 8.206], [10.128, 4.132, 6.116], [8.543, 2.496, 7.339], [6.962, 6.324, 8.158], [1.515, 7.2, 6.273], [6.756, 0.891, 6.2], [4.861, 9.972, 9.314], [1.429, 7.077, 11.211], [9.835, 2.721, 10.511], [9.358, 0.184, 18.738], [9.312, 0.175, 6.038], [2.974, 4.524, 12.174], [9.09, 7.307, 12.783], [3.046, 7.159, 11.499], [3.102, 7.544, 6.486], [9.386, 1.71, 11.665], [5.028, 2.913, 13.834], [2.842, 2.12, 11.267], [6.254, 9.415, 9.915], [0.19, 2.994, 14.329], [1.565, 0.054, 10.273], [10.33, 1.759, 9.291], [6.539, 5.337, 9.416], [2.978, 6.039, 12.722], [1.259, 4.335, 6.077], [4.125, 8.691, 8.621], [1.267, 6.047, 9.988], [7.865, 5.227, 7.293], [2.407, 1.551, 6.353], [9.218, 9.988, 12.864], [9.461, 8.671, 11.946], [0.943, 5.465, 8.5], [9.067, 4.085, 7.372], [7.72, 9.158, 9.321], [1.262, 6.307, 12.743], [0.387, 9.993, 7.902], [8.816, 1.063, 13.02], [9.613, 1.785, 14.225], [1.448, 0.438, 5.657], [7.23, 1.522, 13.144], [6.247, 3.446, 11.464], [7.754, 7.709, 8.591], [0.639, 3.568, 11.042], [8.077, 10.421, 8.357], [7.209, 4.501, 10.649], [1.958, 3.265, 11.966], [0.643, 8.482, 5.72], [5.111, 9.277, 6.281], [0.287, 9.986, 6.279], [4.492, 8.036, 7.164], [2.027, 2.975, 5.619], [0.948, 0.635, 8.904], [1.867, 4.512, 7.58], [1.471, 2.66, 13.376], [8.49, 9.826, 24.098], [4.481, 1.956, 19.535], [4.609, 9.819, 25.584], [2.364, 1.07, 20.622], [1.9, 9.738, 20.17], [10.302, 10.024, 19.882], [2.054, 5.842, 18.205], [2.112, 6.089, 20.261], [6.202, 4.737, 19.826], [4.519, 7.879, 21.428], [0.655, 1.064, 25.195], [6.793, 8.667, 18.305], [7.375, 1.077, 23.815], [0.211, 6.834, 20.032], [8.351, 7.975, 19.85], [5.906, 1.072, 25.209], [7.268, 6.319, 20.432], [3.247, 6.31, 24.104], [6.267, 8.333, 16.374], [1.8, 9.812, 25.623], [8.78, 6.358, 21.978], [4.609, 6.313, 25.586], [3.667, 4.745, 20.003], [1.802, 6.309, 25.623], [4.192, 7.033, 17.168], [7.054, 6.325, 25.637], [1.804, 2.81, 25.622], [6.074, 2.003, 16.145], [4.659, 4.569, 23.621], [0.657, 8.062, 25.2], [4.655, 1.067, 23.623], [0.656, 4.562, 25.198], [9.506, 6.503, 18.356], [8.585, 9.518, 17.877], [4.612, 2.821, 25.578], [6.109, 2.517, 21.638], [7.65, 1.12, 21.376], [9.734, 8.324, 21.404], [3.232, 6.425, 21.965], [4.458, 1.086, 21.391], [8.228, 1.19, 19.398], [9.755, 4.506, 21.446], [9.902, 1.076, 23.611], [1.108, 4.294, 20.793], [9.906, 8.071, 23.616], [4.659, 8.062, 23.626], [9.859, 9.826, 25.569], [5.906, 4.572, 25.211], [8.492, 6.325, 24.104], [5.863, 6.267, 21.891], [7.377, 8.073, 23.818], [7.055, 2.823, 25.631], [7.052, 9.823, 25.628], [8.551, 9.889, 22.003], [5.062, 4.322, 21.487], [6.078, 10.481, 20.926], [2.128, 1.062, 23.807], [9.861, 6.32, 25.577], [8.77, 2.848, 21.908], [8.49, 2.826, 24.1], [3.245, 9.813, 24.105], [8.811, 5.036, 19.801], [9.89, 9.547, 16.06], [2.907, 8.398, 15.56], [9.904, 4.574, 23.615], [2.133, 8.06, 23.814], [7.377, 4.579, 23.82], [2.129, 4.561, 23.809], [3.545, 2.931, 21.969], [9.863, 2.822, 25.571], [5.908, 8.069, 25.213], [3.245, 2.814, 24.1], [5.999, 1.906, 18.269], [4.808, 7.496, 15.38], [4.99, 3.655, 15.675], [3.437, 1.005, 15.781], [3.199, 3.978, 15.914], [5.476, 5.597, 18.026], [1.467, 4.436, 16.961], [7.191, 4.19, 13.828], [3.789, 6.401, 14.007], [5.998, 10.447, 17.801], [7.612, 6.057, 13.566], [8.196, 10.15, 15.321], [1.706, 1.158, 17.024], [6.239, 7.176, 13.904], [2.608, 2.964, 20.011], [1.085, 8.73, 21.632], [2.258, 7.883, 17.461], [7.387, 6.541, 18.099], [2.126, 9.85, 18.105], [5.233, 3.701, 17.626], [3.624, 9.687, 21.823], [10.155, 4.454, 13.916], [0.027, 6.426, 14.399], [3.002, 7.926, 19.799], [1.348, 5.889, 15.581], [5.694, 7.682, 19.747], [1.156, 10.461, 15.417], [0.119, 8.249, 14.665], [5.609, 5.46, 15.811], [0.76, 2.909, 15.848], [6.319, 10.494, 15.7], [1.899, 2.929, 18.129], [10.196, 4.888, 17.442], [0.086, 7.894, 17.309], [4.828, 9.453, 14.572], [2.949, 10.144, 14.669]]}, "structure_after_r2SCAN": {"cell_angstrom": [10.5, 10.5, 31.0], "elements": "Si O O O O Si O Si O O O O O O O O Si O O O O Si Si O Si Si Si Si O O O O O O O O O Si O O O Si Si O O O Si O Si Si Si Si O O Si O O O O O O O Si Si O O Si Si O Si O O Hf O O O Hf O O Hf O Hf Hf Hf O O O Hf Hf Hf O O O O O O O O O O O Hf O Hf Hf O O O Hf Hf O Hf O Hf O O O O O Hf Hf O O O O O Hf O O O O Hf Hf O Hf O O O O O O O Hf Hf Sc Ta Ta O O Sc Ta O O O Ta O Sc O Sc O Sc O O O O O Ta O O O O O O O Sc O O O O Ta", "tags": "111110011001101000000000011101110111111111001001100110110110101100000001212111111121211212121212122122221121111111212222212221112212211122221222111111111111111111111111111111111111", "positions_angstrom": [[2.754, 0.493, 11.284], [7.675, 5.615, 11.679], [10.257, 0.731, 17.481], [2.616, 10.391, 12.787], [4.109, 10.494, 10.608], [8.188, 0.898, 7.012], [1.486, 5.811, 5.363], [6.431, 2.951, 13.02], [0.501, 8.342, 11.362], [5.612, 6.841, 7.36], [10.018, 4.666, 8.623], [8.482, 3.554, 10.157], [8.773, 6.302, 15.113], [2.063, 1.444, 7.983], [8.708, 9.008, 10.569], [3.98, 1.221, 6.035], [5.26, 0.381, 6.606], [0.76, 6.857, 7.679], [5.217, 0.581, 8.206], [10.128, 4.132, 6.116], [8.543, 2.496, 7.339], [6.962, 6.324, 8.158], [1.515, 7.2, 6.273], [6.756, 0.891, 6.2], [4.861, 9.972, 9.314], [1.436, 7.067, 11.202], [9.833, 2.708, 10.5], [9.356, 0.187, 18.716], [9.312, 0.175, 6.038], [2.978, 4.515, 12.14], [9.109, 7.309, 12.77], [3.052, 7.15, 11.487], [3.102, 7.544, 6.486], [9.402, 1.705, 11.663], [5.037, 2.893, 13.837], [2.822, 2.1, 11.274], [6.255, 9.414, 9.913], [0.153, 3.029, 14.312], [1.56, 0.042, 10.267], [10.326, 1.751, 9.277], [6.551, 5.341, 9.422], [2.986, 6.024, 12.702], [1.259, 4.335, 6.077], [4.125, 8.691, 8.621], [1.278, 6.034, 9.984], [7.865, 5.227, 7.293], [2.407, 1.551, 6.353], [9.258, 9.988, 12.846], [9.477, 8.666, 11.933], [0.943, 5.465, 8.5], [9.067, 4.085, 7.372], [7.721, 9.158, 9.322], [1.266, 6.288, 12.722], [0.387, 9.993, 7.902], [8.824, 1.054, 13.014], [9.601, 1.799, 14.216], [1.448, 0.438, 5.657], [7.235, 1.502, 13.114], [6.255, 3.442, 11.466], [7.754, 7.709, 8.591], [0.635, 3.567, 11.017], [8.077, 10.421, 8.357], [7.226, 4.481, 10.64], [1.948, 3.263, 11.952], [0.643, 8.482, 5.72], [5.111, 9.277, 6.281], [0.287, 9.986, 6.279], [4.492, 8.036, 7.164], [2.027, 2.975, 5.619], [0.948, 0.635, 8.904], [1.867, 4.512, 7.58], [1.448, 2.706, 13.374], [8.519, 9.912, 24.109], [4.472, 1.934, 19.522], [4.638, 9.905, 25.596], [2.342, 1.142, 20.687], [1.92, 9.812, 20.199], [10.318, 10.048, 19.862], [2.082, 5.868, 18.191], [2.156, 6.122, 20.253], [6.235, 4.816, 19.882], [4.546, 7.956, 21.444], [0.684, 1.151, 25.206], [6.814, 8.601, 18.25], [7.404, 1.163, 23.826], [0.261, 6.877, 20.048], [8.406, 7.996, 19.821], [5.935, 1.158, 25.22], [7.29, 6.394, 20.479], [3.276, 6.396, 24.115], [6.348, 8.277, 16.281], [1.829, 9.898, 25.634], [8.811, 6.439, 21.996], [4.638, 6.4, 25.597], [3.714, 4.78, 19.956], [1.83, 6.396, 25.634], [4.288, 7.065, 17.237], [7.083, 6.412, 25.648], [1.833, 2.897, 25.633], [6.065, 1.885, 16.132], [4.688, 4.656, 23.632], [0.686, 8.149, 25.211], [4.684, 1.153, 23.634], [0.685, 4.649, 25.21], [9.53, 6.526, 18.397], [8.576, 9.531, 17.847], [4.641, 2.908, 25.589], [6.119, 2.608, 21.645], [7.674, 1.197, 21.396], [9.763, 8.396, 21.406], [3.277, 6.463, 21.957], [4.476, 1.162, 21.413], [8.217, 1.183, 19.384], [9.796, 4.577, 21.47], [9.931, 1.163, 23.622], [1.147, 4.353, 20.813], [9.935, 8.157, 23.627], [4.688, 8.148, 23.637], [9.888, 9.912, 25.58], [5.935, 4.658, 25.222], [8.521, 6.412, 24.115], [5.895, 6.356, 21.937], [7.406, 8.16, 23.829], [7.084, 2.91, 25.642], [7.081, 9.91, 25.639], [8.585, 9.966, 22.004], [5.07, 4.406, 21.513], [6.101, 10.564, 20.987], [2.157, 1.148, 23.818], [9.89, 6.407, 25.588], [8.798, 2.93, 21.909], [8.519, 2.913, 24.111], [3.274, 9.899, 24.117], [8.836, 5.102, 19.846], [9.912, 9.524, 16.057], [2.933, 8.361, 15.622], [9.933, 4.66, 23.626], [2.162, 8.147, 23.825], [7.406, 4.665, 23.831], [2.158, 4.648, 23.82], [3.562, 3.02, 21.968], [9.892, 2.908, 25.582], [5.937, 8.156, 25.224], [3.274, 2.9, 24.112], [5.997, 1.771, 18.26], [4.826, 7.432, 15.394], [5.006, 3.566, 15.708], [3.451, 0.956, 15.754], [3.235, 3.871, 16.048], [5.497, 5.518, 18.074], [1.444, 4.425, 17.0], [7.211, 4.155, 13.834], [3.75, 6.393, 14.012], [5.944, 10.336, 17.762], [7.657, 6.016, 13.559], [8.232, 10.116, 15.276], [1.732, 1.148, 17.017], [6.23, 7.062, 13.882], [2.607, 2.994, 20.021], [1.113, 8.787, 21.644], [2.338, 7.928, 17.543], [7.395, 6.531, 18.104], [2.167, 9.917, 18.13], [5.419, 3.633, 17.643], [3.639, 9.757, 21.826], [10.08, 4.47, 13.862], [0.049, 6.414, 14.391], [3.021, 7.979, 19.803], [1.354, 5.786, 15.538], [5.751, 7.787, 19.805], [1.17, 10.431, 15.426], [0.17, 8.231, 14.658], [5.55, 5.407, 15.816], [0.725, 2.962, 15.829], [6.336, 10.394, 15.648], [1.832, 2.904, 18.162], [10.194, 4.895, 17.492], [0.131, 7.905, 17.321], [4.822, 9.371, 14.538], [2.953, 10.084, 14.667]]}, "run_times": ["melt and quench of 2 cells with the learned potential PET-MAD, 64 runs (180 atoms): 2,666 to 7,675 s each on 4 vCPUs (AMD EPYC, Intel Xeon).", "r²SCAN relaxation, 128 runs (180 atoms): 144 to 955 s each on 16 vCPUs (AMD EPYC, Intel Xeon).", "HSE06 single point, 4 runs (180 atoms): 532 to 933 s each on 16 vCPUs (AMD EPYC)."]}